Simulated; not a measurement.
{"material": "amorphous SiO₂/largely crystalline HfO₂ with an oxide layer of 75% Tb and 25% Ti", "family": "dipole layers between amorphous silica and largely crystalline hafnia", "design": {"dopant": "Ti", "codopant": "Tb", "share": 75}, "added_cations_1e14_per_cm2": {"Tb": 5.44, "Ti": 1.81}, "method": "Learned potentials made this structure. NEP89 quenched the two films, and PET-MAD relaxed them, and then, with every mass set to 25 u, melted the middle of the stack at 5000 K, held it at 3200 K for 4.5 ps, cooled it to 1400 K in 9 ps and then to 100 K, and relaxed it. r²SCAN in our DFT code at 500 eV (PAW, Γ point, dipole correction) then relaxed it for up to 12 steps, towards 0.12 eV/Å. Atoms tagged 0 stayed where the potentials put them, and those tagged 2 moved as one body. The undoped stacks' and crystalline oxides' values were calculated beforehand in our DFT code, with the same PAW files. A threshold shift is the vacuum step of a blank, which is the same stack with a layer of HfO₂, less this stack's. The learned potential is poor for open 4f shells, so it melted Y in place of Tb, and only the DFT relaxation tells the two apart. There Tb is trivalent, with its 4f electrons held in the core, so their levels are left out of the gap.", "check_against_measurements": "This method missed its check: for six elements, differences between mean shifts were 0.32 V off, where 0.25 was allowed and predicting no change gives 0.44. That supports a large change's direction, and not its size. The other quantities are unchecked. No measured shift was compared for Tb. Measured with Ti alone, in other stacks: about +0.25 V for 1 nm of its oxide (Maeng et al., Applied Physics Letters 96, 082905, 2010).", "limits": "There is no silicon channel, gate metal or fixed charge, and the layer was put at the interface by hand. The potentials have no explicit long-range electrostatics. PET-MAD's energies favour large dipoles more than r²SCAN's do, so it probably exaggerates differences between layers. The slab's free faces can set its gap. The melt's height is fixed by an assumed volume for each oxide, which the added thickness mostly repeats.", "note": "This is one small glass. Its step scatters from glass to glass by 0.6 to 1.2 V, depending on the layer, so only the mean of many is a prediction. A state's shares are as our DFT code divides it among the atoms, and another division would give other shares.", "caution": "Some of these results are doubtful; see the notes after them.", "zero_of_the_shifts": "The blank only adds HfO₂ to HfO₂, which should shift nothing, yet its vacuum step lies 0.26 ± 0.05 V from that of the stack with no layer, for an unknown cause. So the zero of these shifts is unsure by about that much, and those from the blank were mostly more negative than the measured ones. This layer's mean shift is negative from the blank and positive from the stack with no layer, so the calculation doesn't show which way it moves a threshold.", "threshold_shift_of_all_cells_V": {"mean": -0.257, "standard_error": 0.068, "cells": 128, "mean_from_the_stack_with_no_layer": 0.008}, "r2SCAN": {"vacuum_step_hafnia_less_silica_eV": -2.294, "slab_gap_eV": 3.091, "highest_filled_state_shares": {"O": 0.95, "Si": 0.02, "Hf": 0.0, "Tb": 0.03, "Ti": 0.0}, "lowest_empty_state_shares": {"O": 0.23, "Si": 0.0, "Hf": 0.08, "Tb": 0.01, "Ti": 0.68}, "threshold_shift_V": 0.432, "largest_force_left_eV_per_angstrom": 0.114, "dopants": {"Tb": {"effective_coordination_number": 5.03, "oxygen_bond_angstrom": 2.259, "share_of_its_oxygens_on_Si": 0.35, "share_of_its_oxygens_on_Hf": 0.65}, "Ti": {"effective_coordination_number": 4.29, "oxygen_bond_angstrom": 1.856, "share_of_its_oxygens_on_Si": 0.22, "share_of_its_oxygens_on_Hf": 0.44}}, "Si_O_Si_bridges": 41, "oxygens_on_one_Si": 14, "O_O_bonds": 0}, "structure_from_the_learned_potentials": {"cell_angstrom": [10.5, 10.5, 29.0], "elements": "O O O O Si O Si O O O O O Si O O Si Si Si O Si Si O O O Si O Si O O Si O O O Si O O O O O Si Si O O Si O O O O O Si Si O O O O O O Si Si O Si O O O Si Si O O Si O O Si O Hf Hf O O O O O O O O O O O O Hf O O Hf Hf O O O Hf Hf O O Hf O Hf Hf O Hf Hf Hf Hf O O Hf O Hf O O O O O O O O O O Hf O O O O Hf Hf Hf Hf O O O O Hf O Hf O O Hf O O Tb O O O Tb Tb Tb O O Tb O O O Tb O O O Ti O O Ti", "tags": "010011110010000101000110111100010010000011101100100010111111000110101101212112222211122112221222111211121121112222121111211121222112122222212111111111111111111111111", "positions_angstrom": [[7.958, 3.794, 7.557], [6.073, 8.334, 9.914], [5.118, 6.359, 5.257], [9.864, 5.05, 6.006], [2.903, 9.692, 9.471], [0.883, 2.885, 9.794], [3.731, 4.986, 10.402], [6.897, 5.158, 14.317], [9.252, 0.925, 7.708], [0.346, 1.408, 5.575], [2.697, 6.161, 10.924], [6.62, 9.999, 7.571], [1.799, 3.466, 8.519], [5.679, 4.941, 7.346], [5.818, 0.955, 5.398], [8.102, 6.747, 11.973], [1.825, 1.175, 6.253], [5.731, 8.245, 13.256], [1.164, 7.209, 6.464], [4.845, 2.131, 5.949], [5.746, 4.946, 5.713], [6.576, 3.305, 9.596], [6.565, 2.162, 11.94], [1.703, 10.051, 6.258], [0.968, 1.335, 10.445], [4.173, 4.169, 11.682], [7.544, 4.34, 17.216], [7.74, 0.828, 9.849], [5.318, 7.782, 7.586], [0.31, 5.913, 7.038], [3.46, 8.271, 5.912], [1.003, 1.673, 12.036], [8.858, 8.914, 8.737], [5.643, 9.071, 8.52], [2.939, 8.802, 10.78], [2.117, 8.838, 8.337], [7.311, 4.863, 5.248], [4.976, 3.59, 5.197], [1.847, 2.175, 7.541], [2.095, 8.552, 6.739], [8.828, 7.339, 9.106], [9.044, 5.745, 12.853], [8.675, 3.836, 16.133], [9.296, 1.217, 6.079], [6.842, 5.985, 11.271], [3.147, 4.0, 9.232], [4.357, 10.012, 8.838], [9.771, 6.56, 8.063], [7.433, 6.548, 8.831], [6.4, 3.652, 8.03], [5.002, 7.804, 5.986], [8.697, 2.614, 5.503], [9.076, 7.247, 10.736], [8.28, 0.032, 5.529], [7.312, 7.93, 12.816], [5.115, 1.979, 14.482], [5.525, 9.864, 13.388], [8.967, 0.072, 9.068], [4.575, 0.424, 14.205], [2.15, 7.688, 12.996], [6.719, 10.214, 5.934], [3.318, 1.574, 5.675], [5.481, 2.404, 7.459], [10.269, 0.328, 10.021], [7.434, 2.288, 10.612], [8.514, 4.124, 6.06], [2.298, 0.632, 9.861], [6.064, 8.851, 5.309], [6.223, 6.674, 9.911], [8.837, 2.999, 11.062], [1.253, 4.799, 7.77], [3.11, 7.531, 11.749], [6.274, 2.411, 21.98], [8.855, 9.325, 19.682], [7.738, 2.408, 23.372], [8.235, 0.158, 15.799], [7.963, 4.285, 18.801], [1.02, 5.911, 21.983], [1.021, 9.416, 21.979], [1.023, 2.414, 21.989], [8.996, 9.424, 21.782], [3.784, 7.665, 23.738], [8.079, 1.775, 17.94], [0.145, 2.669, 18.034], [5.019, 6.341, 17.84], [6.591, 4.156, 23.802], [3.748, 9.425, 21.783], [1.251, 4.345, 18.566], [4.573, 9.43, 18.113], [3.783, 4.163, 23.749], [5.16, 7.659, 22.273], [7.743, 5.908, 23.371], [0.738, 0.165, 15.229], [1.346, 7.664, 23.791], [8.999, 2.412, 21.79], [5.154, 0.661, 22.272], [5.625, 5.907, 15.737], [1.711, 8.302, 16.493], [7.087, 9.825, 19.064], [10.405, 0.664, 22.274], [4.884, 0.805, 20.229], [6.007, 7.984, 18.508], [3.555, 9.808, 19.759], [6.596, 7.659, 23.798], [3.93, 5.727, 19.601], [8.842, 5.64, 14.974], [7.743, 9.413, 23.368], [3.848, 2.487, 19.502], [9.821, 0.595, 20.052], [5.065, 4.147, 20.083], [2.493, 5.911, 23.368], [6.27, 9.41, 21.983], [2.491, 2.412, 23.377], [9.03, 4.163, 23.746], [10.201, 4.186, 20.147], [1.339, 0.661, 23.801], [1.857, 9.048, 19.131], [7.628, 7.356, 19.556], [10.165, 7.649, 20.103], [6.057, 3.938, 16.767], [9.03, 0.66, 23.747], [9.61, 8.915, 17.776], [4.794, 1.911, 17.733], [8.991, 5.9, 19.661], [6.588, 0.661, 23.797], [2.615, 0.949, 18.955], [3.781, 0.664, 23.745], [1.342, 4.165, 23.803], [10.408, 7.664, 22.27], [9.189, 2.411, 19.416], [0.89, 7.685, 18.194], [10.407, 4.161, 22.278], [4.715, 7.648, 20.134], [8.998, 5.914, 21.786], [9.035, 7.665, 23.739], [3.75, 5.909, 21.786], [2.492, 9.416, 23.367], [3.748, 2.416, 21.791], [5.155, 4.158, 22.277], [4.266, 4.675, 14.992], [6.272, 5.907, 21.986], [4.129, 3.039, 16.166], [6.859, 8.602, 16.745], [4.47, 10.396, 15.743], [10.349, 3.641, 12.25], [4.882, 5.869, 9.651], [3.1, 0.517, 13.52], [7.59, 5.958, 16.758], [9.659, 1.852, 16.127], [5.653, 3.693, 13.068], [6.31, 0.446, 17.28], [9.224, 7.702, 15.069], [10.278, 5.861, 18.106], [2.584, 10.42, 16.811], [0.042, 2.609, 14.196], [2.468, 2.0, 15.624], [0.29, 5.505, 14.906], [0.959, 7.492, 14.641], [2.213, 6.246, 18.708], [4.694, 7.555, 12.192], [3.039, 3.822, 17.702], [8.526, 8.953, 16.221], [2.468, 4.042, 20.081], [5.405, 7.537, 14.672], [1.5, 1.341, 14.097]]}, "structure_after_r2SCAN": {"cell_angstrom": [10.5, 10.5, 29.0], "elements": "O O O O Si O Si O O O O O Si O O Si Si Si O Si Si O O O Si O Si O O Si O O O Si O O O O O Si Si O O Si O O O O O Si Si O O O O O O Si Si O Si O O O Si Si O O Si O O Si O Hf Hf O O O O O O O O O O O O Hf O O Hf Hf O O O Hf Hf O O Hf O Hf Hf O Hf Hf Hf Hf O O Hf O Hf O O O O O O O O O O Hf O O O O Hf Hf Hf Hf O O O O Hf O Hf O O Hf O O Tb O O O Tb Tb Tb O O Tb O O O Tb O O O Ti O O Ti", "tags": "010011110010000101000110111100010010000011101100100010111111000110101101212112222211122112221222111211121121112222121111211121222112122222212111111111111111111111111", "positions_angstrom": [[7.958, 3.794, 7.557], [6.06, 8.316, 9.906], [5.118, 6.359, 5.257], [9.864, 5.05, 6.006], [2.904, 9.694, 9.46], [0.891, 2.888, 9.8], [3.678, 4.996, 10.284], [6.697, 4.857, 14.168], [9.252, 0.925, 7.708], [0.346, 1.408, 5.575], [2.579, 6.151, 10.682], [6.62, 9.999, 7.571], [1.799, 3.466, 8.519], [5.679, 4.941, 7.346], [5.818, 0.955, 5.398], [7.993, 6.627, 11.888], [1.825, 1.175, 6.253], [5.576, 7.985, 13.161], [1.164, 7.209, 6.464], [4.845, 2.131, 5.949], [5.746, 4.946, 5.713], [6.581, 3.294, 9.597], [6.458, 1.986, 11.846], [1.703, 10.051, 6.258], [0.983, 1.325, 10.403], [4.016, 4.192, 11.607], [7.307, 3.888, 17.026], [7.731, 0.787, 9.814], [5.318, 7.782, 7.586], [0.31, 5.913, 7.038], [3.46, 8.271, 5.912], [1.049, 1.61, 12.002], [8.858, 8.914, 8.737], [5.643, 9.071, 8.52], [2.881, 8.817, 10.785], [2.117, 8.838, 8.337], [7.311, 4.863, 5.248], [4.976, 3.59, 5.197], [1.847, 2.175, 7.541], [2.095, 8.552, 6.739], [8.803, 7.335, 9.077], [8.882, 5.584, 12.749], [8.439, 3.379, 15.951], [9.296, 1.217, 6.079], [6.764, 5.905, 11.132], [3.192, 3.946, 9.141], [4.357, 10.012, 8.838], [9.771, 6.56, 8.063], [7.41, 6.566, 8.744], [6.4, 3.652, 8.03], [5.002, 7.804, 5.986], [8.697, 2.614, 5.503], [8.994, 7.217, 10.719], [8.28, 0.032, 5.529], [7.183, 7.728, 12.819], [4.822, 1.661, 14.313], [5.37, 9.599, 13.285], [8.973, 0.06, 9.052], [4.344, 0.09, 14.07], [2.025, 7.483, 12.864], [6.719, 10.214, 5.934], [3.318, 1.574, 5.675], [5.481, 2.404, 7.459], [10.278, 0.321, 10.004], [7.405, 2.225, 10.585], [8.514, 4.124, 6.06], [2.317, 0.646, 9.823], [6.064, 8.851, 5.309], [6.18, 6.658, 9.802], [8.784, 2.903, 11.122], [1.253, 4.799, 7.77], [2.994, 7.444, 11.607], [5.968, 1.92, 21.795], [8.585, 8.846, 19.511], [7.433, 1.918, 23.187], [7.958, -0.356, 15.646], [7.704, 3.796, 18.616], [0.715, 5.421, 21.798], [0.715, 8.925, 21.794], [0.718, 1.924, 21.804], [8.691, 8.934, 21.597], [3.479, 7.174, 23.554], [7.822, 1.29, 17.781], [-0.112, 2.194, 17.873], [4.769, 5.895, 17.673], [6.285, 3.666, 23.617], [3.442, 8.935, 21.598], [0.976, 3.88, 18.413], [4.304, 8.958, 17.939], [3.477, 3.672, 23.564], [4.855, 7.169, 22.088], [7.438, 5.417, 23.186], [0.512, -0.238, 15.142], [1.04, 7.173, 23.607], [8.693, 1.921, 21.605], [4.849, 0.171, 22.087], [5.408, 5.589, 15.605], [1.477, 7.765, 16.29], [6.812, 9.353, 18.914], [10.099, 0.174, 22.089], [4.586, 0.317, 20.041], [5.743, 7.536, 18.39], [3.26, 9.326, 19.57], [6.29, 7.168, 23.613], [3.653, 5.239, 19.396], [8.614, 5.19, 14.813], [7.438, 8.922, 23.184], [3.571, 2.009, 19.32], [9.548, 0.112, 19.884], [4.781, 3.668, 19.906], [2.187, 5.421, 23.184], [5.965, 8.92, 21.798], [2.186, 1.922, 23.192], [8.725, 3.672, 23.561], [9.92, 3.724, 19.968], [1.034, 0.17, 23.616], [1.562, 8.611, 18.892], [7.359, 6.893, 19.426], [9.898, 7.159, 19.913], [5.828, 3.517, 16.547], [8.724, 0.17, 23.562], [9.35, 8.467, 17.62], [4.567, 1.524, 17.578], [8.714, 5.426, 19.464], [6.282, 0.171, 23.613], [2.356, 0.483, 18.728], [3.476, 0.174, 23.56], [1.037, 3.674, 23.618], [10.102, 7.173, 22.085], [8.931, 1.933, 19.238], [0.617, 7.217, 17.988], [10.101, 3.67, 22.093], [4.416, 7.17, 19.959], [8.692, 5.423, 21.601], [8.73, 7.174, 23.554], [3.445, 5.418, 21.601], [2.186, 8.925, 23.182], [3.442, 1.926, 21.606], [4.85, 3.667, 22.092], [4.012, 4.376, 14.914], [5.966, 5.416, 21.802], [3.9, 2.68, 16.023], [6.607, 8.063, 16.61], [4.277, 10.043, 15.605], [10.324, 3.514, 12.353], [4.828, 5.873, 9.547], [2.859, 0.076, 13.427], [7.384, 5.51, 16.628], [9.401, 1.342, 15.963], [5.416, 3.422, 12.949], [6.038, -0.019, 17.12], [9.11, 7.174, 15.052], [10.001, 5.386, 17.893], [2.331, 9.944, 16.61], [-0.222, 2.126, 14.095], [2.234, 1.625, 15.48], [0.072, 4.881, 14.445], [0.794, 6.935, 14.411], [1.917, 5.788, 18.574], [4.571, 7.352, 12.051], [2.8, 3.434, 17.571], [8.266, 8.452, 16.079], [2.173, 3.547, 19.926], [5.184, 7.218, 14.535], [1.28, 0.96, 13.992]]}, "notes_on_the_results": {"known_limit": "Where our DFT code holds a lanthanide's 4f shell in the core, it uses pslibrary's PAW files with an added f projector. That projector was set by agreement with VASP, so a repeat in VASP isn't wholly independent. "}, "run_times": ["melt and quench of 2 cells with the learned potential PET-MAD, 64 runs (165 atoms): 2,053 to 5,616 s each on 4 vCPUs (AMD EPYC, Intel Xeon).", "r²SCAN relaxation in our DFT code, 128 runs (165 atoms): 130 to 933 s each on 16 vCPUs (AMD EPYC, Intel Xeon).", "HSE06 single point in our DFT code, 4 runs (165 atoms): 661 to 766 s each on 16 vCPUs (AMD EPYC)."]}